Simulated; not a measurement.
{"formula": "Ba2Au4GeSb3", "space_group": "P-4m2", "property": "optical response and colour of a metal", "method": {"name": "r²SCAN+rVV10", "program": "dft", "known_error": "In our tests on 21 metals, its reflectance near 633 nm missed the measured one by 4 percentage points in the median, but by 19 to 28 in copper, TiN and AuAl₂, and in an earlier test by 38 in VN."}, "notes": ["The spectrum is that of independent particles, without local fields or spin–orbit coupling. The free electrons' damping isn't calculated, but taken as 0.1 eV. The transitions between bands are smeared by 0.1 eV, and their lifetimes, which would smooth peaks and dips, are left out.", "A reflectance is a flat surface's at normal incidence, and the colour is that of its mirror reflection in daylight. They and ε are means over polarisations. The film is free-standing and has that mean ε, and the sunlight is AM1.5G. The sphere is far smaller than the wavelength, and a value for a range is a mean over photon energy. The dip is the lowest clear local minimum from 390 to 750 nm, and its place is only rough.", "r²SCAN+rVV10 puts the filled d bands of Au too high, so any transitions from them begin too low, in a true metal by some tenths of an eV.", "The lowest plasmon is taken as the first energy at which ε₁ rises through zero with an ε₂ under 2, or under 5 if that zero is sharp. The strongest peak of energy loss can lie far higher. Over 8 eV ε₁ often grazes zero, so the plasmon can be many eV wide, and another zero could have counted. Its energy hasn't been tested against measurement."], "values": {"unscreened_plasma_energy_of_free_electrons_eV": 3.61, "least_unscreened_plasma_energy_over_polarisations_eV": 2.62, "polarisation_of_plasmon_and_onset": "across c", "lowest_plasmon_eV": 11.52, "interband_onset_eV": null, "reflectance_percent": {"450 nm": 48, "550 nm": 49, "633 nm": 46, "650 nm": 46}, "permittivity_at_633_nm": {"ε1": 2.9, "ε2": 15}, "dip_in_reflectance": {"wavelength_nm": 720, "reflectance_percent": 44}, "interband_ε2": {"0.5 eV": 66, "0.75 eV": 31, "1 eV": 23, "1.25 eV": 17, "1.5 eV": 12, "2 eV": 15, "3 eV": 12, "5 eV": 7.1}, "colour_CIELAB": {"L*": 75, "a*": -3, "b*": 0, "C*": 3}, "sunlight_absorbed_by_an_opaque_piece_percent": 45, "daylight_through_a_10_nm_film_percent": 28, "width_of_hyperbolic_range_eV": 0.0, "absorption_of_a_small_sphere_in_water_um2_per_um3": {"400 to 700 nm": 17, "700 to 1350 nm": 8.4}, "mean_interband_ε2_from_800_to_2500_nm": 27}, "structure": {"cell": {"a": 4.829, "c": 10.867}, "sites": [["Ba", "2g", 0, 0.5, 0.248], ["Au", "1a", 0, 0, 0], ["Au", "1b", 0.5, 0.5, 0], ["Au", "2g", 0, 0.5, 0.6181], ["Ge", "1c", 0.5, 0.5, 0.5], ["Sb", "1d", 0, 0, 0.5], ["Sb", "2g", 0, 0.5, 0.8694]], "relaxed_in": "r²SCAN+rVV10", "starting_structure": "a calculated one from the Alexandria database"}, "ground_state": {"method": "r²SCAN+rVV10", "program": "dft", "energy_above_hull_meV_per_atom": 15, "magnetic_order": "none"}, "notes_on_the_results": {"notes": ["The free electrons' plasma energy is 3.61 eV (4.0 across c and 2.6 along c). The plasmon is given for light polarised across c, where the crystal conducts best. That polarisation's ε₁ first rises through zero at 1.64 eV, but with an ε₂ of 15 that is too damped to count as a plasmon. The lowest zero that is sharp, or has little loss, is the plasmon at 11.52 eV.", "Up to 8 eV, the mean ε₂ of the transitions between bands has a local peak of 16 at 2.2 eV. For light polarised across c, the ε₂ of the transitions between bands is already over 1 at 0.3 eV, the lowest energy that is looked at, so no onset is given. A clear window, in which it stays under 1 just above the plasmon, is looked for only where the plasmon lies under 5 eV.", "At 633 nm, by axis, ε is 0.98 + 17i across c and 6.7 + 12i along c. Depending on the polarisation, it reflects 50% across c and 40% along c, a contrast of 10 points.", "Between 0.5 and 5 eV, a small sphere of it in water absorbs with its most prominent peak at 1.50 eV, where its cross-section for each volume is 13 μm² per μm³ and ε is −0.52 + 9.8i for the polarisation that absorbs most. By 5 eV that cross-section has risen further, to 64. The sphere's plasmon needs ε₁ near −3.5 and a small ε₂.", "From 2.16 eV to 3.33 eV, ε₁ is negative for one polarisation and positive for another, and that is the widest of several such stretches. But to count as hyperbolic it has to be larger in size than ε₂ in both, and no such range is 0.05 eV wide. Within that stretch it comes nearest at 2.88 eV, where ε is −3.0 + 12i across c and 3.4 + 14i along c."]}, "run_times": {"this_property": ["r²SCAN+rVV10 single point with independent-particle optics (10 atoms, 256 k-points, 128-point k-mesh for the optics, 160 bands, k·p interpolation between the k-points): 2.1 min on 4 vCPUs (AMD EPYC)."]}}